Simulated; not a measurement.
{"formula": "Y2PdPtAl4", "space_group": "Amm2", "property": "relaxed structure and formation energy", "method": {"name": "r²SCAN", "program": "dft", "known_error": "On alloys and other crystals with few anions or none in our tests, it missed measured formation enthalpies by 0.05 eV per atom and volumes by 1.5% on average. Its competing phases and elements may have used one too. Put on one zero, their energies agreed within 0.13 meV per atom in nine of ten, but about one magnetic run in fifty ended in another state."}, "notes": ["A learned potential took the relaxation's first steps, and DFT finished it. No distortion of lower symmetry was looked for, except any that an order of spins or orbitals brings, so the crystal may be unstable against one.", "The values with spin–orbit coupling rest on a further run, with no atom moved. All the others leave it out.", "The hull is built from a list of measured and predicted phases of these elements, in the same method. Most of those were relaxed by a learned potential and then loosely by DFT, which in a few left the potential's cell as it was.", "In our tests the cohesive energies of 22 transition metals missed by 0.4 eV per atom on average, and a compound carries its elements' errors in proportion.", "The states at the Fermi level are averaged over about 0.1 eV.", "A label such as Y1 counts that element's sites, in the structure's order.", "The formation energy is relative to hcp Y (ferromagnetic in r²SCAN, unlike the real metal; the moments lower that metal by about 40 meV per Y atom), fcc Pd (ferromagnetic in r²SCAN, unlike the real metal; the moments lower that metal by about 10 meV per Pd atom), fcc Pt and fcc Al.", "Our list of phases has no other structure of this formula, so none was compared."], "values": {"formation_energy_eV_per_atom": -0.957, "energy_above_hull_meV_per_atom": 1, "cohesive_energy_eV_per_atom": 5.01, "band_gap_eV": 0.0, "states_at_fermi_level_per_eV_per_atom": 0.35, "unenhanced_sommerfeld_coefficient_mJ_per_K2_per_mol_of_atoms": 0.83, "density_g_per_cm3": 6.41, "volume_Å3_per_atom": 19.03, "magnetic_order": "none", "formation_energy_with_spin_orbit_eV_per_atom": -0.955, "band_gap_with_spin_orbit_eV": 0.0, "states_at_fermi_level_with_spin_orbit_per_eV_per_atom": 0.35, "dimensions_of_bonding": 3, "is_polar": true, "nearest_neighbours_Å": {"Pd–Al": 2.56, "Pt–Al": 2.56, "Y–Pd": 2.9, "Y–Pt": 2.9}, "neighbours": {"Y1": "3 Pd (1 at 2.90 and 2 at 3.12 Å), 10 Al (4 at 3.11, 2 at 3.24 and 4 at 3.37 Å) and 2 Y at 3.74 Å", "Y2": "3 Pt (1 at 2.90 and 2 at 3.11 Å), 10 Al (4 at 3.10, 2 at 3.23 and 4 at 3.38 Å) and 2 Y at 3.74 Å", "Pd": "6 Al (2 at 2.56 and 4 at 2.60 Å) and 3 Y (1 at 2.90 and 2 at 3.12 Å)", "Pt": "6 Al (2 at 2.56 and 4 at 2.60 Å) and 3 Y (1 at 2.90 and 2 at 3.11 Å)", "Al1": "1 Pt at 2.56 Å, 2 Pd at 2.60 Å, 4 Al (1 at 2.72, 2 at 3.08 and 1 at 3.16 Å) and 5 Y (2 at 3.10, 1 at 3.24 and 2 at 3.37 Å)", "Al2": "1 Pd at 2.56 Å, 2 Pt at 2.60 Å, 4 Al (1 at 2.71, 2 at 3.08 and 1 at 3.16 Å) and 5 Y (2 at 3.11, 1 at 3.23 and 2 at 3.38 Å)"}, "lowest_mixture_of_other_formulas": [{"formula": "YPdAl2", "space_group": "Cmcm", "share_of_atoms": 0.5, "formation_energy_eV_per_atom": -0.837, "structure_is_by_analogy": true}, {"formula": "YPtAl2", "space_group": "Cmcm", "share_of_atoms": 0.5, "formation_energy_eV_per_atom": -1.08, "structure_is_by_analogy": true}], "energy_above_that_mixture_meV_per_atom": 1}, "structure": {"cell": {"a": 6.931, "b": 4.242, "c": 10.356}, "sites": [["Y", "2a", 0, 0, 0], ["Y", "2b", 0.5, 0, 0.1364], ["Pd", "2a", 0, 0, 0.2796], ["Pt", "2b", 0.5, 0, 0.8561], ["Al", "4c", 0.1962, 0, 0.7158], ["Al", "4c", 0.3042, 0, 0.419]], "relaxed_in": "r²SCAN", "before_relaxation": {"source": "a calculated one from the Open Quantum Materials Database", "space_group": "Amm2", "cell": {"a": 6.96, "b": 4.266, "c": 10.32}, "sites": [["Y", "2a", 0, 0, 0], ["Y", "2b", 0.5, 0, 0.141], ["Pd", "2a", 0, 0, 0.282], ["Pt", "2b", 0.5, 0, 0.858], ["Al", "4c", 0.1965, 0, 0.7137], ["Al", "4c", 0.304, 0, 0.4259]]}}, "notes_on_the_results": {"notes": ["No lower state came from starting with parallel or opposed spins."]}, "run_times": {"relaxation_and_ground_state": ["The learned potential PET-MAD, first guess at the structure, which DFT may not use (8 atoms): 15 s on 4 vCPUs (AMD EPYC).", "r²SCAN single point, 8 runs (8 atoms): from 12 s (240 k-points, light settings) to 28 s (576 k-points) on 4 vCPUs, summing to 2.8 min.", "r²SCAN single point, 4 runs (16 atoms, spin-polarised, light settings): from 17 s to 25 s (both of those: 120 k-points) on 16 vCPUs (AMD EPYC), summing to 89 s.", "r²SCAN relaxation (8 atoms, 240 k-points, 7 steps): 15 s on 16 vCPUs (AMD EPYC).", "r²SCAN single point with band energies (8 atoms, 288 k-points, bands at 261 k-points): 17 s on 16 vCPUs (AMD EPYC).", "r²SCAN single point with density of states (8 atoms, 144 k-points, 1,152-point k-mesh for the density of states): 11 s on 16 vCPUs (AMD EPYC).", "r²SCAN+SOC single point with density of states (8 atoms, 144 k-points, 1,152-point k-mesh for the density of states): 25 s on 16 vCPUs (AMD EPYC).", "Together these used 54 vCPU-minutes."]}}